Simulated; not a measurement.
{"formula": "IrAu5Zn6", "space_group": "C2/m", "property": "relaxed structure and formation energy", "method": {"name": "r²SCAN", "program": "dft", "known_error": "On alloys and other crystals with few anions or none in our tests, it missed measured formation enthalpies by 0.05 eV per atom and volumes by 1.5% on average. Its competing phases and elements may have used any of our builds. Put on one zero, their energies agreed within 0.13 meV per atom in nine of ten, but about one magnetic run in fifty ended in another state."}, "notes": ["The values with spin–orbit coupling rest on a further run, with no atom moved. All the others leave it out.", "The hull is built from a list of measured and predicted phases of these elements, in the same method. Most of those were relaxed by a learned potential and then loosely by DFT, which in a few left the potential's cell as it was.", "In our tests the cohesive energies of 22 transition metals missed by 0.4 eV per atom on average, and a compound carries its elements' errors in proportion.", "The states at the Fermi level are averaged over about 0.1 eV.", "A label such as Au1 counts that element's sites, in the structure's order.", "The formation energy is relative to fcc Ir, fcc Au and hcp Zn.", "Our list of phases has no other structure of this formula, so none was compared."], "values": {"formation_energy_eV_per_atom": -0.215, "energy_above_hull_meV_per_atom": 23, "cohesive_energy_eV_per_atom": 2.97, "band_gap_eV": 0.0, "states_at_fermi_level_per_eV_per_atom": 0.27, "unenhanced_sommerfeld_coefficient_mJ_per_K2_per_mol_of_atoms": 0.63, "density_g_per_cm3": 14.21, "volume_Å3_per_atom": 15.29, "magnetic_order": "none", "formation_energy_with_spin_orbit_eV_per_atom": -0.218, "band_gap_with_spin_orbit_eV": 0.0, "states_at_fermi_level_with_spin_orbit_per_eV_per_atom": 0.28, "dimensions_of_bonding": 3, "is_polar": false, "nearest_neighbours_Å": {"Ir–Zn": 2.64, "Au–Zn": 2.69}, "neighbours": {"Ir": "8 Zn (4 at 2.64 and 4 at 2.68 Å) and 4 Au (2 at 2.87 and 2 at 3.04 Å) [cuboctahedron]", "Au1": "8 Zn (4 at 2.69 and 4 at 2.78 Å), 2 Ir at 2.87 Å and 2 Au at 3.03 Å [cuboctahedron]", "Au2": "8 Zn at 2.69 to 2.77 Å, 3 Au (2 at 2.88 and 1 at 3.01 Å) and 1 Ir at 3.04 Å", "Au3": "8 Zn (2 at 2.69, 4 at 2.77 and 2 at 2.82 Å) and 4 Au (2 at 2.88, 1 at 3.01 and 1 at 3.03 Å)", "Zn1": "2 Ir at 2.68 Å, 4 Zn (1 at 2.69, 2 at 2.92 and 1 at 3.06 Å) and 6 Au (4 at 2.77 and 2 at 2.78 Å)", "Zn2": "1 Ir at 2.64 Å, 7 Au at 2.69 to 2.82 Å and 4 Zn at 2.79 to 3.19 Å"}, "lowest_mixture_of_other_formulas": [{"formula": "AuZn", "space_group": "P2_13", "share_of_atoms": 0.542, "formation_energy_eV_per_atom": -0.232, "structure_is_by_analogy": true}, {"formula": "Ir2AuZn4", "space_group": "Cmmm", "share_of_atoms": 0.292, "formation_energy_eV_per_atom": -0.275, "structure_is_by_analogy": true}, {"formula": "Au5Zn3", "space_group": "Ibam", "share_of_atoms": 0.167, "formation_energy_eV_per_atom": -0.192, "structure_is_from": "the Materials Project"}], "energy_above_that_mixture_meV_per_atom": 23}, "structure": {"cell": {"a": 14.219, "b": 5.749, "c": 4.642, "beta": 104.79}, "sites": [["Ir", "2a", 0, 0, 0], ["Au", "2b", 0, 0.5, 0], ["Au", "4i", 0.1732, 0, 0.7294], ["Au", "4i", 0.3334, 0, 0.2979], ["Zn", "4h", 0, 0.2338, 0.5], ["Zn", "8j", 0.1603, 0.2425, 0.2128]], "relaxed_in": "r²SCAN", "before_relaxation": {"source": "a calculated one from the Alexandria database", "space_group": "C2/m", "cell": {"a": 14.744, "b": 5.833, "c": 4.657, "beta": 107.82}, "sites": [["Ir", "2a", 0, 0, 0], ["Au", "2b", 0, 0.5, 0], ["Au", "4i", 0.1763, 0, 0.6881], ["Au", "4i", 0.3339, 0, 0.3248], ["Zn", "4h", 0, 0.233, 0.5], ["Zn", "8j", 0.1594, 0.2417, 0.1711]]}}, "notes_on_the_results": {"notes": ["DFT reaches this structure both by itself and after a learned potential has taken the relaxation's first steps. No distortion of lower symmetry was looked for, except any that an order of spins or orbitals brings, so the crystal may be unstable against one.", "The AuZn in the mixture lies 10 meV per atom below a measured form, which is in space group Pm-3m (COD 1510322).", "No lower state came from starting with parallel or opposed spins."]}, "run_times": {"relaxation_and_ground_state": ["The learned potential PET-MAD, first guess at the structure, which DFT may not use (12 atoms): 24 s on 4 vCPUs (Intel Xeon).", "r²SCAN single point, 4 runs (12 atoms): from 17 s (240 k-points, light settings) to 29 s (60 k-points, spin-polarised) on 4 vCPUs (Intel Xeon), summing to 92 s.", "r²SCAN single point, 8 runs: from 8 s (12 atoms, 192 k-points, spin-polarised, light settings) to 76 s (24 atoms, 120 k-points, spin-polarised, light settings) on 16 vCPUs, summing to 3.1 min.", "r²SCAN relaxation, 4 runs (12 atoms): from 8 s (75 k-points, 6 steps) to 61 s (540 k-points, 13 steps) on 16 vCPUs, summing to 2.2 min.", "r²SCAN single point with band energies (12 atoms, 243 k-points, bands at 320 k-points): 17 s on 16 vCPUs (Intel Xeon).", "r²SCAN single point with density of states (12 atoms, 100 k-points, 800-point k-mesh for the density of states): 22 s on 16 vCPUs (AMD EPYC).", "r²SCAN+SOC single point with density of states (12 atoms, 100 k-points, 800-point k-mesh for the density of states): 71 s on 16 vCPUs (Intel Xeon).", "Together these used 2.0 vCPU-hours."]}}